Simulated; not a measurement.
{"formula": "TaNiRhIr", "space_group": "Pmmm", "property": "Bader charges", "method": {"name": "r²SCAN, with Bader's analysis of the density", "program": "our DFT code", "known_error": "In our tests on over 100 crystals, our DFT code's and VASP's mean charges of an element differed by 0.01 e in the median, and by about 0.3 e at most, in perchlorates, where our DFT code's match a calculation with all the electrons."}, "notes": ["A Bader charge is not an oxidation state: in a salt it's usually smaller, and in an alloy it also counts how the atoms share the space.", "Our own script averages the atoms' charges, and gives any maximum of the density on a bond between two like atoms of a non-metal or metalloid to those atoms.", "Electrons between the atoms, as in an electride, count as an atom's unless the density has a maximum there.", "The values leave out spin–orbit coupling.", "The remaining notes are on the crystal's structure and ground state.", "r²SCAN can give a metal moments that are too large, or that the real one lacks, and can choose the wrong order."], "values": {"mean_charges_e": {"Ta": 1.62, "Ni": -0.06, "Rh": -0.58, "Ir": -0.98}, "mean_basin_volumes_Å3": {"Ta": 11.8, "Ni": 11.0, "Rh": 15.1, "Ir": 17.5}}, "structure": {"cell": {"a": 3.692, "b": 3.882, "c": 3.876}, "sites": [["Ta", "1a", 0, 0, 0], ["Ni", "1g", 0, 0.5, 0.5], ["Rh", "1f", 0.5, 0.5, 0], ["Ir", "1d", 0.5, 0, 0.5]], "relaxed_in": "r²SCAN", "starting_structure": "a calculated one from the Alexandria database"}, "ground_state": {"method": "r²SCAN", "program": "our DFT code", "energy_above_hull_meV_per_atom": 17, "magnetic_order": "ferromagnetic"}, "run_times": {"this_property": ["Our DFT code, r²SCAN single point with Bader charges (4 atoms, 4,050 k-points, spin-polarised): 42 s on 16 vCPUs (AMD EPYC)."]}}